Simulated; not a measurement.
{"material": "amorphous La₀.₅Si₀.₅O₁.₅N₀.₁₇ on monolayer MoTe₂", "family": "amorphous insulators on monolayer channels", "design": {"channel": "MoTe2", "host": "Si", "guest": "La", "share": 0.5, "nitrogen": 0.1}, "what": "one cell of amorphous La₀.₅Si₀.₅O₁.₅N₀.₁₇", "formula": "La19N7O56Si19", "method": "Quenched from the melt with the learned potential PET-MAD, which also gave the vibrations, and relaxed with its cell in r²SCAN (our DFT code). The gap with vibrations is from one snapshot, so its difference from the gap at rest is noisy. A gap is at Γ. It passes over one filled level for every 20 anions, and up to as many empty ones that are spread over fewer than ten atoms. The optical permittivity is from r²SCAN in VASP.", "check_against_measurements": {"summary": "This method failed its check, against 20 barriers for holes by photoemission on MoS₂ and WS₂ of one or more layers. A change of insulator was 1.31 eV off (root mean square), where 0.5 was allowed and predicting no change gives 1.28. The values were 1.0 eV off, and the worst, one each of TiO₂ and ZnO, 2.5 eV. Three changes of channel on silica were 0.95 eV off, against 0.57. Six conduction edges by internal photoemission were from 0.4 eV too low to 1.4 eV too high. These figures are from before hydrogen was tethered to the anions in the melt. The channel's gap, which the barrier for electrons subtracts, is unchecked, as are the density, the permittivity and the bonds.", "properties": {}}, "caveats": ["By our own rule, a cell is partly crystallised if its cations' strongest Bragg peak is over half a perfect crystal's. Glassy ones have 0.15 to 0.4 of it, and some lie between.", "The hybrid's gaps of these glasses can miss those of real films by about 2 eV either way. Silica's is 9.9 eV against a measured 8.9 (Afanas'ev and Stesmans, 2000)."], "quench_ps": 13.8, "partly_crystallised": false, "density_g_cm3": 4.437, "optical_permittivity_zz": 3.268, "gap_ev": {"r2scan": 3.853, "hse06": 4.803, "dielectric_dependent_pbe0": 6.002, "dielectric_dependent_pbe0_with_vibrations": 5.439}, "cations": {"La": {"anions_around": 7.0, "median_bond_angstrom": 2.535}, "Si": {"anions_around": 4.0, "median_bond_angstrom": 1.646}}, "largest_force_left_ev_angstrom": 0.05, "structure_from_learned_potential": {"lattice_angstrom": [[11.559, 0.0, 0.0], [0.0, 11.559, 0.0], [0.0, 0.0, 11.559]], "sites_fractional": [["O", 0.6417, 0.9136, 0.5608], ["La", 0.1353, 0.604, 0.2332], ["La", 0.3843, 0.9863, 0.3369], ["O", 0.5863, 0.8463, 0.3488], ["La", 0.8109, 0.9545, 0.4211], ["O", 0.918, 0.8714, 0.5687], ["O", 0.3683, 0.5997, 0.596], ["La", 0.954, 0.7592, 0.8702], ["O", 0.8212, 0.8436, 0.2546], ["O", 0.9882, 0.1301, 0.5125], ["Si", 0.4394, 0.2469, 0.3106], ["O", 0.0445, 0.3953, 0.8837], ["O", 0.9131, 0.6167, 0.1985], ["O", 0.8019, 0.6972, 0.4981], ["Si", 0.8763, 0.7423, 0.6144], ["La", 0.6344, 0.8794, 0.8032], ["O", 0.6807, 0.5131, 0.3968], ["O", 0.2219, 0.3123, 0.7674], ["Si", 0.1005, 0.8673, 0.3007], ["O", 0.208, 0.3061, 0.4468], ["N", 0.8394, 0.7859, 0.0444], ["La", 0.894, 0.9994, 0.0724], ["N", 0.0705, 0.1157, 0.1171], ["O", 0.2154, 0.9205, 0.2421], ["N", 0.6495, 0.1114, 0.8032], ["O", 0.4756, 0.9362, 0.9271], ["O", 0.4423, 0.9473, 0.1414], ["O", 0.8587, 0.3755, 0.0572], ["O", 0.1258, 0.7666, 0.3957], ["O", 0.2855, 0.0406, 0.0058], ["Si", 0.5684, 0.8203, 0.485], ["Si", 0.5135, 0.6159, 0.9034], ["Si", 0.7877, 0.2979, 0.9684], ["O", 0.7445, 0.3636, 0.8545], ["O", 0.4649, 0.789, 0.7013], ["O", 0.4685, 0.1732, 0.4314], ["O", 0.0143, 0.2566, 0.7084], ["Si", 0.4828, 0.6531, 0.6478], ["O", 0.6053, 0.6456, 0.1814], ["La", 0.7903, 0.3164, 0.3696], ["O", 0.564, 0.2308, 0.2354], ["O", 0.4903, 0.1475, 0.0331], ["O", 0.3172, 0.6811, 0.209], ["O", 0.3374, 0.1687, 0.2531], ["Si", 0.1266, 0.2022, 0.7734], ["La", 0.0496, 0.3189, 0.0868], ["N", 0.3772, 0.6593, 0.9341], ["Si", 0.4257, 0.0224, 0.0214], ["Si", 0.703, 0.593, 0.5103], ["La", 0.3224, 0.2034, 0.5827], ["O", 0.1178, 0.1651, 0.907], ["Si", 0.2564, 0.4015, 0.3554], ["Si", 0.1732, 0.4202, 0.8462], ["O", 0.2531, 0.4447, 0.9625], ["La", 0.2834, 0.8098, 0.0626], ["O", 0.8727, 0.5882, 0.8921], ["O", 0.6077, 0.7169, 0.9396], ["Si", 0.1427, 0.0598, 0.0042], ["Si", 0.7904, 0.0953, 0.8227], ["O", 0.6688, 0.2676, 0.0402], ["N", 0.4021, 0.3875, 0.3294], ["O", 0.2506, 0.8391, 0.6411], ["O", 0.2376, 0.0503, 0.4607], ["Si", 0.6059, 0.1671, 0.1165], ["La", 0.1123, 0.1586, 0.325], ["O", 0.2256, 0.5323, 0.4022], ["O", 0.4261, 0.8486, 0.4971], ["La", 0.4833, 0.5858, 0.3189], ["O", 0.4224, 0.0142, 0.6505], ["La", 0.5434, 0.3103, 0.8522], ["La", 0.8872, 0.4722, 0.7311], ["Si", 0.9245, 0.2028, 0.6111], ["La", 0.6286, 0.8298, 0.139], ["La", 0.0989, 0.9588, 0.5704], ["La", 0.6122, 0.1295, 0.5964], ["O", 0.8279, 0.9689, 0.8749], ["O", 0.0874, 0.9354, 0.9683], ["O", 0.8503, 0.112, 0.6923], ["O", 0.794, 0.7718, 0.7268], ["La", 0.7497, 0.5669, 0.0401], ["O", 0.1992, 0.5507, 0.7938], ["N", 0.5757, 0.677, 0.5295], ["Si", 0.8969, 0.7532, 0.1746], ["O", 0.7364, 0.1376, 0.4328], ["N", 0.987, 0.657, 0.6589], ["O", 0.0185, 0.9666, 0.3542], ["O", 0.0344, 0.8048, 0.1889], ["La", 0.179, 0.6457, 0.5732], ["O", 0.9489, 0.2768, 0.2745], ["O", 0.5312, 0.588, 0.7617], ["O", 0.4892, 0.2699, 0.6742], ["O", 0.1747, 0.3942, 0.2365], ["Si", 0.382, 0.8835, 0.631], ["O", 0.7328, 0.5208, 0.6232], ["O", 0.1782, 0.1008, 0.6975], ["Si", 0.2552, 0.5878, 0.9279], ["O", 0.8527, 0.3125, 0.5674], ["O", 0.1553, 0.6554, 0.0011], ["O", 0.5571, 0.4947, 0.9597], ["O", 0.6885, 0.0567, 0.1326], ["O", 0.8533, 0.1777, 0.9295]]}, "structure_after_r2scan": {"lattice_angstrom": [[11.419, 0.241, 0.011], [0.241, 11.627, -0.132], [0.011, -0.132, 11.752]], "sites_fractional": [["O", 0.6345, 0.9076, 0.5601], ["La", 0.1444, 0.6095, 0.2307], ["La", 0.3846, 0.9908, 0.3387], ["O", 0.5821, 0.8394, 0.3507], ["La", 0.8033, 0.9261, 0.4226], ["O", 0.9361, 0.8472, 0.5625], ["O", 0.3595, 0.6025, 0.611], ["La", 0.9523, 0.7492, 0.8672], ["O", 0.8183, 0.8298, 0.2525], ["O", 0.9917, 0.1611, 0.516], ["Si", 0.4438, 0.2479, 0.3126], ["O", 0.0504, 0.4055, 0.8992], ["O", 0.9309, 0.6148, 0.1876], ["O", 0.7971, 0.6928, 0.4954], ["Si", 0.8804, 0.7277, 0.609], ["La", 0.6321, 0.8772, 0.7945], ["O", 0.6788, 0.5128, 0.3885], ["O", 0.2158, 0.3219, 0.7676], ["Si", 0.0979, 0.8733, 0.3021], ["O", 0.2124, 0.3133, 0.4443], ["N", 0.8441, 0.7833, 0.0418], ["La", 0.9017, 0.9959, 0.074], ["N", 0.0701, 0.124, 0.1175], ["O", 0.2125, 0.928, 0.2476], ["N", 0.6692, 0.0855, 0.7863], ["O", 0.4875, 0.9386, 0.9336], ["O", 0.442, 0.9489, 0.1434], ["O", 0.8549, 0.3656, 0.0485], ["O", 0.1256, 0.769, 0.3878], ["O", 0.2884, 0.0464, 0.0059], ["Si", 0.5596, 0.8174, 0.4844], ["Si", 0.5171, 0.6252, 0.8986], ["Si", 0.7854, 0.2855, 0.9622], ["O", 0.7371, 0.3521, 0.8534], ["O", 0.4549, 0.7967, 0.6977], ["O", 0.4716, 0.1792, 0.4335], ["O", 0.9994, 0.2718, 0.7212], ["Si", 0.4769, 0.6589, 0.6484], ["O", 0.6114, 0.6433, 0.1743], ["La", 0.7851, 0.2998, 0.3879], ["O", 0.5711, 0.2279, 0.2373], ["O", 0.4896, 0.1476, 0.0393], ["O", 0.3245, 0.6875, 0.2052], ["O", 0.3422, 0.1703, 0.2563], ["Si", 0.1201, 0.2168, 0.7799], ["La", 0.0469, 0.3247, 0.0929], ["N", 0.3784, 0.6727, 0.9281], ["Si", 0.4287, 0.0235, 0.0264], ["Si", 0.6984, 0.5906, 0.5026], ["La", 0.3182, 0.2086, 0.5857], ["O", 0.1203, 0.1743, 0.9096], ["Si", 0.2596, 0.4057, 0.3549], ["Si", 0.1753, 0.4315, 0.8519], ["O", 0.2735, 0.4522, 0.9538], ["La", 0.2782, 0.8187, 0.0647], ["O", 0.863, 0.5856, 0.8859], ["O", 0.6134, 0.7178, 0.9413], ["Si", 0.1442, 0.0688, 0.0039], ["Si", 0.8097, 0.0718, 0.8189], ["O", 0.6672, 0.2587, 0.0356], ["N", 0.4061, 0.3895, 0.3258], ["O", 0.2381, 0.8531, 0.6384], ["O", 0.2341, 0.0579, 0.4626], ["Si", 0.6089, 0.1641, 0.1167], ["La", 0.1108, 0.1658, 0.328], ["O", 0.2305, 0.5386, 0.4001], ["O", 0.4161, 0.8527, 0.4963], ["La", 0.4856, 0.5853, 0.3071], ["O", 0.4134, 0.0203, 0.6496], ["La", 0.531, 0.3156, 0.8611], ["La", 0.8746, 0.4667, 0.7315], ["Si", 0.919, 0.199, 0.6276], ["La", 0.6306, 0.828, 0.1333], ["La", 0.0874, 0.9786, 0.5716], ["La", 0.617, 0.1313, 0.5977], ["O", 0.8472, 0.9504, 0.8771], ["O", 0.0949, 0.9431, 0.9696], ["O", 0.8957, 0.0835, 0.7029], ["O", 0.7984, 0.7676, 0.719], ["La", 0.7506, 0.5611, 0.0374], ["O", 0.1919, 0.5618, 0.8023], ["N", 0.5677, 0.6756, 0.5282], ["Si", 0.9033, 0.7498, 0.1677], ["O", 0.7394, 0.1137, 0.4318], ["N", 0.9842, 0.631, 0.6521], ["O", 0.0104, 0.9729, 0.3573], ["O", 0.0358, 0.8127, 0.1868], ["La", 0.1715, 0.6563, 0.566], ["O", 0.9393, 0.2804, 0.2823], ["O", 0.5402, 0.6033, 0.7585], ["O", 0.485, 0.269, 0.6876], ["O", 0.1743, 0.3983, 0.2391], ["Si", 0.3715, 0.8923, 0.6283], ["O", 0.7334, 0.511, 0.6058], ["O", 0.17, 0.1164, 0.6978], ["Si", 0.2616, 0.5961, 0.9273], ["O", 0.8048, 0.2772, 0.6011], ["O", 0.1601, 0.6593, 0.0077], ["O", 0.5563, 0.5002, 0.9499], ["O", 0.6932, 0.0511, 0.1282], ["O", 0.855, 0.1637, 0.9251]]}, "run_times": ["r²SCAN and HSE06 on the channel in our DFT code, 2 runs (3 to 12 atoms): 17 to 235 s each on 16 vCPUs (AMD EPYC, Intel Xeon).", "melt, quench and vibrations of the glass with PET-MAD, 6 runs (101 atoms): 1,865 to 2,825 s each on 4 vCPUs (AMD EPYC).", "r²SCAN relaxation of the glass in our DFT code, 6 runs (101 atoms): 283 to 578 s each on 16 vCPUs (AMD EPYC, Intel Xeon).", "levels of the glass in our DFT code, once with HSE06 and twice with dielectric-dependent PBE0, 6 runs (101 atoms): 199 to 437 s each on 16 vCPUs (AMD EPYC, Intel Xeon).", "melt and quench of the film with PET-MAD, 16 runs (156 atoms): 2,426 to 2,718 s each on 4 vCPUs (AMD EPYC).", "relaxation of the sheet on the film with PET-MAD and D3, 16 runs (192 atoms): 566 to 838 s each on 4 vCPUs (AMD EPYC).", "r²SCAN+rVV10 relaxation of the stack in our DFT code, 16 runs (192 atoms): 123 to 572 s each on 16 vCPUs (AMD EPYC, Intel Xeon)."]}